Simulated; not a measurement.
{"formula": "ZnRhF6", "space_group": "R-3", "property": "quasiparticle band gap", "method": {"name": "G₀W₀ from r²SCAN, without phonons or spin–orbit coupling", "program": "VASP 6.6.1", "known_error": "We have no test on such magnets, and in our tests on 16 magnetic insulators of 3d metals, G₀W₀ from r²SCAN missed the measured gap, mostly an optical one, by 0.35 eV on average and by 1.1 at worst, and was usually too narrow, but in one more, which r²SCAN leaves nearly without a gap, it was 2.3 eV too narrow."}, "notes": ["The remaining notes are on the crystal's structure and ground state.", "r²SCAN can choose the wrong magnetic order, or give one to a crystal that really has none."], "caution": "The crystal's structure or ground state is in some doubt; see the notes after the results.", "structure": {"cell": {"a": 4.978, "c": 13.664}, "sites": [["Zn", "3a", 0, 0, 0], ["Rh", "3b", 0, 0, 0.5], ["F", "18f", 0.0118, 0.3628, 0.2486]], "relaxed_in": "r²SCAN", "starting_structure": "a calculated one from the Materials Project"}, "values": {"band_gap_eV": null}, "ground_state": {"method": "r²SCAN", "program": "our DFT code", "energy_above_hull_meV_per_atom": 0, "band_gap_eV": 0.35, "magnetic_order": "ferromagnetic", "kind_of_order_is_decided_in_this_method": false}, "notes_on_the_results": {"notes": ["G₀W₀ gives no result, since VASP's run in r²SCAN ended with no gap, and so would screen the crystal as a metal. The ground state has a gap, so that run settled in another state.", "The remaining notes are on the crystal's structure and ground state.", "The magnetic order is undecided, since the lowest states are too close to rank with confidence.", "The gap depends on the order: in r²SCAN and on the same k-points, another state, with opposed spins and no net moment, has a gap that is 0.06 eV wider.", "Without a U, the gap in r²SCAN of a compound with moments on an open d shell can be several times too narrow.", "The ground state leaves out spin–orbit coupling, which is strong on Rh, and can change or remove the moments, and with them the order and any gap."]}, "run_times": {"this_property": ["VASP, ground state for G₀W₀, unfinished (8 atoms, 2×2×2 k-mesh): 52 s on 16 vCPUs (Intel Xeon)."]}}